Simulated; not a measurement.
{"formula": "Ag3NbS4", "space_group": "Pmn2_1", "property": "Bader charges", "method": {"name": "r²SCAN, with Bader's analysis of the density", "program": "our DFT code", "known_error": "In our tests on over 100 crystals, our DFT code's and VASP's mean charges of an element differed by 0.01 e in the median, and by about 0.3 e at most, in perchlorates, where our DFT code's match a calculation with all the electrons."}, "notes": ["A Bader charge is not an oxidation state: in a salt it's usually smaller, and in an alloy it also counts how the atoms share the space.", "Our own script averages the atoms' charges, and gives any maximum of the density on a bond between two like atoms of a non-metal or metalloid to those atoms.", "The remaining notes are on the crystal's structure and ground state.", "r²SCAN puts Cu's and Ag's filled d levels too high, so such a compound's gap is typically 0.6 to 1.1 eV too narrow, and can close."], "values": {"mean_charges_e": {"Ag": 0.48, "Nb": 1.92, "S": -0.84}, "mean_basin_volumes_Å3": {"Ag": 21.8, "Nb": 14.8, "S": 26.8}}, "structure": {"cell": {"a": 7.915, "b": 6.957, "c": 6.803}, "sites": [["Ag", "2a", 0, 0.1535, 0], ["Ag", "4b", 0.2488, 0.3236, 0.4932], ["Nb", "2a", 0, 0.8235, 0.5136], ["S", "2a", 0, 0.1332, 0.6298], ["S", "2a", 0, 0.8257, 0.178], ["S", "4b", 0.2388, 0.6675, 0.6244]], "relaxed_in": "r²SCAN", "starting_structure": "a calculated one from the Open Quantum Materials Database"}, "ground_state": {"method": "r²SCAN", "program": "our DFT code", "energy_above_hull_meV_per_atom": 9, "magnetic_order": "none"}, "notes_on_the_results": {"notes": ["The remaining notes are on the crystal's structure and ground state.", "The crystal lies 9 meV per atom above another structure of this formula, one built by analogy with a form of Cu₃NbS₄, in space group P-43m."]}, "run_times": {"this_property": ["Our DFT code, r²SCAN single point with Bader charges (16 atoms, 96 k-points): 30 s on 4 vCPUs (AMD EPYC)."]}}